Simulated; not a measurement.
{"property": "migration barrier of a dopant or an impurity", "host": "Y2O3", "host_structure": "bixbyite", "guest": "Sb", "defect": "interstitial Sb", "charge": -1, "unpaired_electrons": 0, "choice_of_charge": "A rough first look in r²SCAN tried the charges +5, +3, +1 and −1. This one was taken as the lowest of those over part of the gap. It needn't be the stable one at a given Fermi level.", "definition": "The highest point of the lowest path that was found on which the guest can travel without end in at least one direction, counted from the defect's lowest form (a form is a relaxed local minimum), at a fixed charge and spin. As for diffusion in equilibrium, the path needn't pass through that form, though a guest that starts there has to get out of it first. The guest may take a host atom's site while that atom stays beside it (within 3.3 Å for the lowest form, unless the path has a lower one, and about 4.7 Å on the way, or 0.3 Å more in the larger cell). It leaves out the energy to form the defect, and any trapping at others.", "method": "Plane-wave PAW DFT in our DFT code, on the host's r²SCAN lattice, with the supercell fixed and all atoms free. Forms were relaxed from many starts and joined by climbing-image elastic bands, in r²SCAN at 420 eV, in 80 sites with one mean-value k-point. The search then went on from its low forms and hops in 320 sites with the Γ point. In all it took 189 relaxations and 145 bands in r²SCAN. r²SCAN's barrier is from single points on the deciding structures, at 520 eV with one mean-value k-point. HSE06's adds to each of those the change from r²SCAN to HSE06 in the 80-site cell, where both relaxed the forms and the bands. HSE06 had no search of its own. The barrier has no spin polarisation. Single points at 420 eV, with the searches' k-points, then tested the lowest form and the highest saddle against r²SCAN's triplet and, if that lay under 2.5 eV above, against a start with opposite spins. Warnings about magnetism can come from those. A charged cell has a uniform background, and no correction, which would nearly cancel in a barrier. There is no zero-point, thermal, spin–orbit or added dispersion term.", "known_errors": "Against measured barriers of interstitials, r²SCAN missed 13 in covalent semiconductors, mostly silicon, by 0.11 eV on average (at worst 0.75 too low); 5 of H, Li and He in TiO₂, SnO₂ and In₂O₃ by 0.42 eV on average (at worst 1.15 too low); and 10 loosely measured ones, most in nitrides, by 0.43 eV on average (at worst 1.15 too low). HSE06 did about as well. None was of a halogen or in HfO₂, ZrO₂ or Al₂O₃, and a measured barrier can include trapping or be along a harder direction. The search can miss a lower form or path. A second one, with other random starts and twice the effort, moved 3 of 97 barriers by over 0.1 eV. VASP, on the same structures, came within 0.02 eV of 18 r²SCAN barriers of closed-shell defects in hosts with a gap, on average, and 0.11 at worst.", "migration_barrier_eV": {"r2SCAN": 1.55, "HSE06": 1.57}, "r2SCAN_barrier_is_for_travel": "in all three dimensions", "directions": {"about": "These are r²SCAN's as relaxed, and those by extent count from form A. Directions and planes are in the conventional cell, and stand for their equivalents, which together may span more dimensions than one path does. All but the lowest had a lighter search, and so are upper bounds.", "r2SCAN_barriers_by_extent_of_travel_eV": {"in all three dimensions": 1.56}}, "path": {"about": "Structures and energies here are r²SCAN's as relaxed, before the final single points, and energies count from form A. A letter stands for all of a form's copies by symmetry, and a hop may be taken either way. Up to five of the lowest forms are listed, with those on the path. Other atoms than those named may lie well off their sites.", "forms": {"A": {"r2SCAN_energy_eV": 0.0, "is": "Sb between the sites, with a displaced O atom 4.5 Å from it. Nearest to the guest are 1 O at 2.07 Å."}, "B": {"r2SCAN_energy_eV": 0.58, "is": "Sb between the sites, with a displaced Y atom 2.8 Å from it. Nearest to the guest are 1 O at 2.23 Å and 1 O at 2.48 Å."}, "C": {"r2SCAN_energy_eV": 0.59, "is": "Sb between the sites. Nearest to the guest are 2 O at 2.15 Å."}, "D": {"r2SCAN_energy_eV": 0.69, "is": "Sb 1.0 Å from a site of O, with a displaced O atom 2.0 Å from it. Nearest to the guest are 1 O at 2.05 Å."}, "E": {"r2SCAN_energy_eV": 0.74, "is": "Sb between the sites. Nearest to the guest are 1 O at 2.13 Å and 1 O at 2.45 Å."}, "F": {"r2SCAN_energy_eV": 0.91, "is": "Sb between the sites, with a displaced O atom 3.3 Å from it. Nearest to the guest are 1 O at 2.16 Å."}}, "hops": [{"hop": 1, "between": ["B", "A"], "largest_moves": "O by 3.4 Å, Sb by 2.0 Å and Y by 1.3 Å", "r2SCAN_energies_along_it_eV": [0.58, 0.71, 0.78, 0.95, 1.1, 1.31, 1.56, 1.11, 0.0], "is_the_highest": true}, {"hop": 2, "between": ["C", "A"], "largest_moves": "O by 2.3 Å, O by 2.3 Å and Sb by 0.5 Å", "r2SCAN_energies_along_it_eV": [0.59, 0.61, 0.71, 1.12, 1.51, 1.29, 0.91, 0.3, 0.0]}, {"hop": 3, "between": ["B", "B"], "largest_moves": "Sb by 1.0 Å", "r2SCAN_energies_along_it_eV": [0.58, 0.65, 0.73, 0.65, 0.58]}], "a_sequence_of_hops_that_repeats": [1, 2, 2, 1, 3], "at_the_highest_saddle": "Nearest to the guest are 1 O at 2.04 Å."}, "r2SCAN_as_relaxed_by_sites_in_the_supercell_eV": {"80": 1.46, "320": 1.55, "80, for the larger cell's form and saddle": 1.46}, "structures": {"about": "The cells are the host's r²SCAN ones. The atoms are those within 4.5 Å of the guest, in Å from it, as r²SCAN relaxed them. The saddle needn't lie beside the lowest form.", "space_group": "Ia-3 (206)", "conventional_cell_ang": [[10.609, 0.0, 0.0], [0.0, 10.609, 0.0], [0.0, 0.0, 10.609]], "supercell_ang": [[-10.609, 10.609, 10.609], [10.609, -10.609, 10.609], [10.609, 10.609, -10.609]], "lowest_form": ["Sb 0.00 0.00 0.00", "O 1.39 -1.43 0.58", "Y 0.39 -0.52 2.66", "Y -2.57 -0.46 -1.25", "Y 0.15 2.56 -1.36", "O -1.33 1.04 -2.56", "O 1.67 1.25 -2.33", "Y 2.95 -0.29 -1.08", "O -1.08 -2.03 -2.26", "Y 0.56 -3.04 -1.06", "Y 0.27 -0.38 -3.35", "Y -2.21 2.03 1.80", "O 1.88 -1.75 -2.47", "O -1.33 3.32 0.14", "O 2.00 1.00 2.92", "O -0.98 0.90 3.48", "O -1.34 -1.91 2.95", "O -3.65 1.06 -0.02", "O 1.61 3.46 -0.03", "O -3.42 -1.81 0.39", "O 4.00 0.98 0.43", "Y 2.96 2.59 1.62", "O -0.99 -4.22 0.01", "Y 2.97 -2.72 1.67", "O 1.70 -2.05 3.47", "Y -2.35 -3.38 1.62"], "highest_saddle": ["Sb 0.00 0.00 0.00", "O 0.90 -1.83 0.07", "Y 2.72 -0.42 -0.37", "Y -1.27 2.58 -0.18", "O -2.29 1.11 1.42", "Y -1.26 -0.48 2.62", "Y -1.15 -0.02 -2.96", "Y -1.05 -3.00 -0.30", "O -2.20 -1.65 -1.80", "O -2.56 1.34 -1.59", "Y -3.33 -0.31 -0.20", "O -2.49 -1.91 1.21", "O 3.00 1.32 1.20", "O 0.38 3.39 1.16", "O 2.05 0.03 -3.07", "Y 1.78 2.14 -2.59", "O -0.02 0.99 3.67", "Y 1.60 2.25 2.69", "Y 1.69 -2.96 2.00", "O -0.01 3.61 -1.69", "O 0.40 -1.86 3.53", "O 3.47 -1.65 1.29", "O 3.10 -2.19 -1.72", "O 3.83 1.00 -1.57", "O 0.19 1.48 -4.03", "O -0.09 -1.62 -4.05", "O 0.44 -4.07 -1.66", "O 0.02 -4.31 1.25"]}, "warnings_in_any_run_including_those_set_aside": {"cutoff_below_recommended": "The cutoff of 420 eV is below the recommended 500 eV.", "changed_orbitals": "An atom's p, d or f electrons moved to other orbitals or atoms between two SCF runs.", "neb_end_point": "The last end point is at least 0.357 eV higher than another geometry on the same side of the energy maximum, so the barrier from this end point is underestimated.", "lost_moment": "An atom or the cell lost its initial magnetic moment."}, "run_times": ["a first look at one charge, with several r²SCAN relaxations side by side, in our DFT code (81 atoms): 198 s on 16 vCPUs (AMD EPYC).", "a stretch of the search, which is many r²SCAN relaxations and elastic bands, in our DFT code, 6 runs (81 to 321 atoms): 1,480 to 6,402 s each on 16 vCPUs (AMD EPYC).", "r²SCAN single point, in our DFT code, 2 runs (81 atoms): 20 to 21 s each on 16 vCPUs (AMD EPYC).", "r²SCAN single point, at the higher cutoff and on the finer mesh, in our DFT code, 4 runs (321 atoms): 159 to 175 s each on 16 vCPUs (AMD EPYC).", "relaxations in r²SCAN and then in HSE06, in our DFT code (81 atoms): 85 s on 16 vCPUs (AMD EPYC).", "elastic bands in r²SCAN and then in HSE06, with their ends' relaxations, in our DFT code, 3 runs (81 atoms): 446 to 802 s each on 16 vCPUs (AMD EPYC).", "HSE06 single point, in our DFT code (81 atoms): 53 s on 16 vCPUs (AMD EPYC).", "r²SCAN single points that test a closed shell against spin-polarised states, in our DFT code (321 atoms): 890 s on 16 vCPUs (AMD EPYC).", "r²SCAN and HSE06 single points that test a closed shell against spin-polarised states, in our DFT code, 2 runs (81 atoms): 365 to 396 s each on 16 vCPUs (AMD EPYC)."]}